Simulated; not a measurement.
{"formula": "AgCuFe2O4", "space_group": "P-6m2", "property": "lattice thermal conductivity", "of": {"temperature_K": 300}, "method": {"name": "the phonons' Boltzmann equation with three-phonon, four-phonon and isotope scattering but none by spins, and wave-like tunnelling between branches, on forces from r²SCAN+U", "program": "The DFT code, phono3py 4.13 and FourPhonon 1.3, with our own scripts for the force constants", "known_error": "In our test of r²SCAN near 300 K on 44 crystals that are bonded in three dimensions, it lay typically 13% above single crystals' measured values and 50% above polycrystals', and one in ten was off by a factor of 2. None of those was a metal or a magnet, or held hydrogen."}, "notes": ["Ag and Cu are ordered here on sites with like surroundings, over which a real sample may mix them at random. The conductivity is the ordered model's. Scattering by disorder is left out, so the disordered alloy's may be several times lower, above all where it mixes unlike masses.", "The conductivity is a mean over directions, for the perfect lattice as it is at 0 K, whether or not that survives to this temperature.", "The force constants were fitted to the forces in 28 randomly displaced supercells, with Born charges found by perturbation theory with PBEsol+U, on the crystal as relaxed in that, with a U of 3.5 eV on Fe.", "The strongest bonds set the cubic forces' share, which says little of a loosely held atom.", "The carriers' medians are weighted by the heat that each mode carries, and that of the free path needn't be the product of the other two. These medians follow whichever modes still carry the heat, so more scattering can raise them.", "Branches are counted from the lowest at each wavevector.", "The phonons' mesh has 1,445 wavevectors, and a listed mode's share of the heat is that of all its equivalent wavevectors together. The modes nearest Γ also stand for the longer waves that the mesh misses, so their shares, and those of the lowest frequencies, depend on the mesh.", "Tunnelling between branches is in the conductivity, and is left out of the shares of the heat and of the medians.", "The grains' walls are taken to scatter every phonon. The values by axis within one grain include tunnelling.", "An element's sites are numbered in the order in which the structure lists them.", "The heat capacity and the diffusivity too are the vibrations' alone.", "Wavevectors q are in the reciprocal axes of the conventional cell.", "The remaining notes are on the crystal's structure and ground state.", "r²SCAN binds monovalent Cu in oxides too weakly against divalent Cu and the metal, by about 0.1 eV for each Cu atom in our test against measurement. So it makes Cu₂O unstable against CuO and Cu, though the real one is stable.", "In our tests on oxides, the gap in r²SCAN with a U missed measured ones by 0.5 eV on average, and was about as often too wide as too narrow.", "r²SCAN+U can choose the wrong magnetic order, or give one to a crystal that really has none."], "caution": "The crystal's structure or ground state is in some doubt; see the notes after the results.", "values": {"conductivity_W_per_m_K": 19, "conductivity_by_axis_W_per_m_K": {"a": 16, "b": 16, "c": 26}, "isotopically_pure_conductivity_W_per_m_K": 19, "conductivity_in_100_nm_grains_W_per_m_K": 11, "conductivity_by_axis_within_one_100_nm_grain_W_per_m_K": {"a": 9.8, "b": 9.8, "c": 13}, "frequency_below_which_heat_is_carried_in_100_nm_grains_cm-1": {"50%": 113, "90%": 253}, "percent_of_heat_by_the_lowest_three_branches_in_100_nm_grains": 23, "lattice_thermal_diffusivity_mm2_per_s": 6.9, "isochoric_heat_capacity_MJ_per_m3_K": 2.78, "heat_carriers": {"median_free_path_nm": 64, "median_speed_km_per_s": 3.5, "median_lifetime_ps": 19, "percent_of_heat_capacity_that_carries_half_the_heat": 1.6}, "frequency_below_which_heat_is_carried_cm-1": {"50%": 82, "90%": 197}, "percent_of_heat_by_frequency_cm-1": {"0 to 50": 30, "50 to 100": 29, "100 to 150": 22, "150 to 200": 9, "200 to 250": 4, "250 to 300": 2, "over 300": 4}, "percent_of_heat_by_branch": {"1": 14, "2": 15, "3": 7, "4": 10, "5": 15, "6": 9, "7 to 24": 31}, "modes_that_carry_the_most_heat": [{"branch": 4, "at": "q = (1/17, 0, 1/5)", "equivalent_wavevectors": 12, "frequency_cm-1": 53, "speed_km_per_s": 5.6, "lifetime_ps": 56, "percent_of_heat": 5.2}, {"branch": 1, "at": "q = (1/17, 0, 0)", "equivalent_wavevectors": 6, "frequency_cm-1": 14, "speed_km_per_s": 2.0, "lifetime_ps": 490, "percent_of_heat": 3.6}, {"branch": 5, "at": "q = (0, 0, 1/5)", "equivalent_wavevectors": 2, "frequency_cm-1": 47, "speed_km_per_s": 8.4, "lifetime_ps": 110, "percent_of_heat": 3.5}, {"branch": 2, "at": "q = (1/17, 1/17, 1/5)", "equivalent_wavevectors": 12, "frequency_cm-1": 45, "speed_km_per_s": 4.5, "lifetime_ps": 62, "percent_of_heat": 3.0}, {"branch": 2, "at": "q = (2/17, 0, 1/5)", "equivalent_wavevectors": 12, "frequency_cm-1": 48, "speed_km_per_s": 4.5, "lifetime_ps": 58, "percent_of_heat": 2.7}, {"branch": 2, "at": "q = (1/17, 0, 1/5)", "equivalent_wavevectors": 12, "frequency_cm-1": 36, "speed_km_per_s": 3.5, "lifetime_ps": 69, "percent_of_heat": 2.5}, {"branch": 7, "at": "q = (1/17, 0, 2/5)", "equivalent_wavevectors": 12, "frequency_cm-1": 97, "speed_km_per_s": 6.8, "lifetime_ps": 22, "percent_of_heat": 2.3}, {"branch": 3, "at": "q = (1/17, 0, 0)", "equivalent_wavevectors": 6, "frequency_cm-1": 42, "speed_km_per_s": 4.5, "lifetime_ps": 48, "percent_of_heat": 1.8}], "heat_capacity_weighted_anharmonic_linewidth_percent_of_frequency": 2.0, "cubic_forces_at_classical_thermal_displacements_percent_of_harmonic": 18, "four_phonon_percent_of_heat_carrying_phonons_scattering": 13, "tunnelling_percent_of_conductivity": 1}, "structure": {"cell": {"a": 3.042, "c": 11.935}, "sites": [["Ag", "1a", 0, 0, 0], ["Cu", "1d", "1/3", "2/3", 0.5], ["Fe", "2i", "2/3", "1/3", 0.2606], ["O", "2g", 0, 0, 0.1749], ["O", "2h", "1/3", "2/3", 0.347]], "relaxed_in": "r²SCAN+U (U = 2.5 eV on Fe)", "starting_structure": "a calculated one from the Open Quantum Materials Database"}, "ground_state": {"method": "r²SCAN+U", "program": "dft", "energy_above_hull_meV_per_atom": 59, "magnetic_order": "antiferromagnetic"}, "notes_on_the_results": {"notes": ["The forces are those of the antiferromagnetic state that was calculated, at 0 K. Its spins then have less symmetry than the crystal, so the fit averages the force constants over their domains, and misses the harmonic forces by 2.9%. Heat that the spins carry is left out, and so is their scattering of phonons. That scattering would lower the lattice's part, above all where the spins are disordered. In our test at 300 K, MnF₂, MnO and MnTe, and NiO and Fe₂O₃ with a U, came out at 0.7 to 1.4 times their measured conductivities, but Cr₂O₃ at 3.4 times.", "The conductivity would be 23% higher without four-phonon scattering, and unchanged in the relaxation-time approximation.", "Our own correction for the longest sound waves, which phono3py's mesh samples poorly, gives 8% of the conductivity.", "By the fitted force constants, the lowest optical mode at Γ is 44 cm⁻¹, moving the atoms mostly perpendicular to c, with 66% of its kinetic energy on Fe and 34% on O (17% on O1 and 16% on O2); and the lowest mode of the waves that double the cell, at A, is 21 cm⁻¹, moving the atoms mostly perpendicular to c, with 46% of its kinetic energy on Fe, 28% on Cu and 26% on O (13% on O2 and 13% on O1). Under 40 cm⁻¹ the fit can be off by tens of cm⁻¹, and can hide a weak instability. A mode can be low because its atoms are heavy, so these shares needn't show which atom is held most loosely.", "A separate calculation of its harmonic spectrum, by frozen waves, found no imaginary mode at its own wavevectors.", "The remaining notes are on the crystal's structure and ground state.", "In its magnetic order, a distortion strains the crystal by up to 0.2%, which is averaged out in the structure that is given."]}, "run_times": {"this_property": ["Drawing of randomly displaced supercells: 2 s on 4 vCPUs (AMD EPYC).", "r²SCAN+U single point, 32 runs (spin-polarised): from 38 s (96 atoms, 2×2×2 k-mesh) to 9.7 min (160 atoms, 2×2×2 k-mesh) on 16 vCPUs, summing to 2.1 h.", "PBEsol+U single point (32 atoms, 28 k-points, spin-polarised): 76 s on 4 vCPUs (Intel Xeon).", "PBEsol+U single point, 2 runs (32 atoms, spin-polarised): 54 s (108 k-points) and 89 s (96 k-points) on 16 vCPUs (Intel Xeon).", "PBEsol+U relaxation (32 atoms, 60 k-points, spin-polarised, 5 steps): 48 s on 16 vCPUs (AMD EPYC).", "PBEsol+U single point with band energies, 2 runs (32 atoms, 108 k-points, spin-polarised): 45 s (bands at 18 k-points) and 3.8 min (bands at 99 k-points) on 16 vCPUs (Intel Xeon).", "PBEsol+U DFPT permittivity and Born charges with their ground state (32 atoms, 90 k-points, further k-points of its own for the field's response, spin-polarised): 4.3 min on 16 vCPUs (AMD EPYC).", "phono3py and FourPhonon, phonon Boltzmann transport with three-phonon scattering and randomly sampled four-phonon processes, after a fit of force constants to given forces (8 atoms, 1,445 three-phonon q-points): 5.2 min on 16 vCPUs (AMD EPYC).", "Together these used 38 vCPU-hours."]}}